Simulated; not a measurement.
{"formula": "ZnNb2Se4", "space_group": "C2/m", "property": "relaxed structure and formation energy", "method": {"name": "r²SCAN", "program": "dft", "known_error": "On compounds other than oxides and halides in our tests, it missed measured formation enthalpies by 0.06 eV per atom and volumes by 1.6% on average. Its competing phases and elements may have used any of our builds. Put on one zero, their energies agreed within 0.13 meV per atom in nine of ten, but about one magnetic run in fifty ended in another state."}, "notes": ["A learned potential took the relaxation's first steps, and DFT finished it. No distortion of lower symmetry was looked for, except any that an order of spins or orbitals brings, so the crystal may be unstable against one.", "The hull is built from a list of measured and predicted phases of these elements, in the same method. Most of those were relaxed by a learned potential and then loosely by DFT, which in a few left the potential's cell as it was.", "In our tests the cohesive energies of 22 transition metals missed by 0.4 eV per atom on average, and a compound carries its elements' errors in proportion.", "The states at the Fermi level are averaged over about 0.1 eV.", "A label such as Se1 counts that element's sites, in the structure's order.", "The formation energy is relative to hcp Zn, bcc Nb and trigonal Se.", "Our list of phases has no other structure of this formula, so none was compared."], "structure": {"cell": {"a": 14.097, "b": 3.548, "c": 6.342, "beta": 116.94}, "sites": [["Zn", "2a", 0, 0, 0], ["Nb", "4i", 0.2539, 0, 0.3184], ["Se", "4i", 0.1037, 0, 0.4512], ["Se", "4i", 0.36, 0, 0.0235]], "relaxed_in": "r²SCAN", "before_relaxation": {"source": "a calculated one from the Alexandria database", "space_group": "C2/m", "cell": {"a": 14.179, "b": 3.542, "c": 6.399, "beta": 116.68}, "sites": [["Zn", "2a", 0, 0, 0], ["Nb", "4i", 0.2534, 0, 0.3172], ["Se", "4i", 0.1031, 0, 0.452], ["Se", "4i", 0.3591, 0, 0.025]]}}, "values": {"formation_energy_eV_per_atom": -0.883, "energy_above_hull_meV_per_atom": 102, "cohesive_energy_eV_per_atom": 4.37, "band_gap_eV": 0.0, "states_at_fermi_level_per_eV_per_atom": 0.35, "unenhanced_sommerfeld_coefficient_mJ_per_K2_per_mol_of_atoms": 0.83, "density_g_per_cm3": 6.66, "volume_Å3_per_atom": 20.2, "magnetic_order": "none", "dimensions_of_bonding": 3, "is_polar": false, "nearest_neighbours_Å": {"Zn–Se": 2.56, "Nb–Se": 2.58}, "neighbours": {"Zn": "6 Se (2 at 2.56 and 4 at 2.71 Å) [ZnSe₆ octahedron, angles 82 to 98°]", "Nb": "6 Se at 2.58 to 2.88 Å and 2 Nb at 2.95 Å [NbSe₆ octahedron, uneven bonds, angles 77 to 111°]", "Se1": "1 Zn at 2.56 Å and 3 Nb (2 at 2.58 and 1 at 2.61 Å)", "Se2": "3 Nb (2 at 2.70 and 1 at 2.88 Å) and 2 Zn at 2.71 Å"}, "shortest_distances_of_other_pairs_Å": {"Zn–Nb": 3.22, "Zn–Zn": 3.55}, "lowest_mixture_of_other_formulas": [{"formula": "Nb5Se8", "space_group": "P6_3/mmc", "share_of_atoms": 0.464, "formation_energy_eV_per_atom": -1.043, "structure_is_by_analogy": true}, {"formula": "ZnSe", "space_group": "F-43m", "share_of_atoms": 0.286, "formation_energy_eV_per_atom": -0.851, "structure_is_from": "the Materials Project"}, {"formula": "Nb3Se4", "space_group": "P6_3/m", "share_of_atoms": 0.25, "formation_energy_eV_per_atom": -1.028, "structure_is_from": "the Materials Project"}], "energy_above_that_mixture_meV_per_atom": 102}, "notes_on_the_results": {"notes": ["Through its 6 Se, Zn shares faces with 2 Nb, edges with 2 Zn, and corners with 12 Nb. Through its 6 Se, Nb shares a face with 1 Zn, edges with 6 Nb, and corners with 6 Zn.", "No lower state came from starting with parallel or opposed spins."]}, "run_times": {"relaxation_and_ground_state": ["The learned potential PET-MAD, first guess at the structure, which DFT may not use (7 atoms): 19 s on 4 vCPUs (AMD EPYC).", "r²SCAN single point, 8 runs (7 atoms): from 18 s (240 k-points, light settings) to 38 s (240 k-points, spin-polarised, light settings) on 4 vCPUs (Intel Xeon), summing to 3.5 min.", "r²SCAN single point, 5 runs: from 5 s (7 atoms, 648 k-points) to 13 s (14 atoms, 120 k-points, spin-polarised, light settings) on 16 vCPUs, summing to 50 s.", "r²SCAN relaxation (7 atoms, 288 k-points, 6 steps): 14 s on 16 vCPUs (Intel Xeon).", "r²SCAN single point with band energies (7 atoms, 384 k-points, bands at 414 k-points): 7 s on 16 vCPUs (AMD EPYC).", "Together these used 34 vCPU-minutes."]}}